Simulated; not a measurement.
{"formula": "LuBiO3", "space_group": "Pnma", "property": "infrared spectrum", "method": {"name": "r²SCAN, from the harmonic vibrations at Γ and the Born charges", "program": "dft", "known_error": "In our tests of r²SCAN on 200 measured infrared and Raman lines of 41 crystals, half of the frequencies were within 1.6% and nine in ten within 7%, soft ones worst, but no intensity was compared with a measurement."}, "notes": ["By symmetry, the optical modes are 7Ag + 5B1g + 7B2g + 5B3g, seen in Raman spectra alone; 9B1u + 7B2u + 9B3u, seen in infrared spectra alone; and 8Au, seen in neither.", "Only a few kinds of bond are examined in naming a mode's motion, so it may also stretch others.", "The lines are at their harmonic, transverse frequencies. Stability away from Γ wasn't calculated. Intensities are areas, averaged over directions and for a mole of the formula as it's written. A relative one has the largest as 100, and is null where symmetry forbids the line. Brackets give the direction of the field that is absorbed. Only the main shares of the kinetic energy are given.", "The values leave out spin–orbit coupling.", "The remaining notes are on the crystal's structure and ground state.", "With spin–orbit coupling a gap in r²SCAN is usually too narrow, so it needn't be nearer the real one than the gap without."], "caution": "Some of these results are doubtful; see the notes after them.", "values": {"infrared_active_lines": 25, "strongest_line_cm-1": 324, "its_intensity_km_per_mol": 968, "total_intensity_km_per_mol": 4911, "highest_polar_longitudinal_frequency_cm-1": 595, "lines": [{"frequency_cm-1": 61, "symmetry": "B1u (∥ c)", "relative_intensity": 0, "raman_active": false, "kinetic_energy": "Bi 67%, Lu 31%"}, {"frequency_cm-1": 66, "symmetry": "B3u (∥ a)", "relative_intensity": 0, "raman_active": false, "kinetic_energy": "Bi 58%, Lu 38%"}, {"frequency_cm-1": 72, "symmetry": "Au", "relative_intensity": null, "raman_active": false, "kinetic_energy": "Bi 77%"}, {"frequency_cm-1": 75, "symmetry": "B2u (∥ b)", "relative_intensity": 13, "raman_active": false, "kinetic_energy": "Lu 58%, O 26%, Bi 15%"}, {"frequency_cm-1": 80, "symmetry": "B3g", "relative_intensity": null, "raman_active": true, "kinetic_energy": "Bi 88%"}, {"frequency_cm-1": 88, "symmetry": "Ag", "relative_intensity": null, "raman_active": true, "kinetic_energy": "Bi 98%"}, {"frequency_cm-1": 92, "symmetry": "Au", "relative_intensity": null, "raman_active": false, "kinetic_energy": "Lu 80%"}, {"frequency_cm-1": 96, "symmetry": "B2g", "relative_intensity": null, "raman_active": true, "kinetic_energy": "Bi 97%"}, {"frequency_cm-1": 102, "symmetry": "B1g", "relative_intensity": null, "raman_active": true, "kinetic_energy": "Bi 87%"}, {"frequency_cm-1": 103, "symmetry": "B2u (∥ b)", "relative_intensity": 10, "raman_active": false, "kinetic_energy": "Lu 68%, Bi 21%"}, {"frequency_cm-1": 104, "symmetry": "Au", "relative_intensity": null, "raman_active": false, "kinetic_energy": "Lu 84%"}, {"frequency_cm-1": 109, "symmetry": "B2g", "relative_intensity": null, "raman_active": true, "kinetic_energy": "Bi 97%"}, {"frequency_cm-1": 117, "symmetry": "B3u (∥ a)", "relative_intensity": 3, "raman_active": false, "kinetic_energy": "Lu 52%, Bi 42%"}, {"frequency_cm-1": 118, "symmetry": "Ag", "relative_intensity": null, "raman_active": true, "kinetic_energy": "Bi 94%"}, {"frequency_cm-1": 126, "symmetry": "B1u (∥ c)", "relative_intensity": 1, "raman_active": false, "kinetic_energy": "Lu 62%, Bi 29%"}, {"frequency_cm-1": 144, "symmetry": "B3u (∥ a)", "relative_intensity": 10, "raman_active": false, "kinetic_energy": "Lu 78%, O 16%"}, {"frequency_cm-1": 148, "symmetry": "Au", "relative_intensity": null, "raman_active": false, "kinetic_energy": "Lu 77%, O 22%"}, {"frequency_cm-1": 156, "symmetry": "B2u (∥ b)", "relative_intensity": 6, "raman_active": false, "kinetic_energy": "Lu 86%"}, {"frequency_cm-1": 162, "symmetry": "B1u (∥ c)", "relative_intensity": 1, "raman_active": false, "kinetic_energy": "Lu 83%, Bi 16%"}, {"frequency_cm-1": 164, "symmetry": "B2u (∥ b)", "relative_intensity": 43, "raman_active": false, "kinetic_energy": "O 51%, Lu 41%"}, {"frequency_cm-1": 166, "symmetry": "Au", "relative_intensity": null, "raman_active": false, "kinetic_energy": "O 61%, Lu 38%"}, {"frequency_cm-1": 168, "symmetry": "B1u (∥ c)", "relative_intensity": 11, "raman_active": false, "kinetic_energy": "Lu 58%, O 27%, Bi 16%"}, {"frequency_cm-1": 187, "symmetry": "B3u (∥ a)", "relative_intensity": 4, "raman_active": false, "kinetic_energy": "Lu 58%, Bi 31%"}, {"frequency_cm-1": 197, "symmetry": "B1u (∥ c)", "relative_intensity": 54, "raman_active": false, "kinetic_energy": "O 75%"}, {"frequency_cm-1": 200, "symmetry": "B3u (∥ a)", "relative_intensity": 69, "raman_active": false, "kinetic_energy": "O 81%, Lu 15%"}, {"frequency_cm-1": 220, "symmetry": "B1g", "relative_intensity": null, "raman_active": true, "kinetic_energy": "O 93%"}, {"frequency_cm-1": 232, "symmetry": "Ag", "relative_intensity": null, "raman_active": true, "kinetic_energy": "O 99%"}, {"frequency_cm-1": 239, "symmetry": "B1u (∥ c)", "relative_intensity": 0, "raman_active": false, "kinetic_energy": "O 86%"}, {"frequency_cm-1": 242, "symmetry": "B3u (∥ a)", "relative_intensity": 12, "raman_active": false, "kinetic_energy": "O 81%"}, {"frequency_cm-1": 245, "symmetry": "B3g", "relative_intensity": null, "raman_active": true, "kinetic_energy": "O 89%"}, {"frequency_cm-1": 266, "symmetry": "B2g", "relative_intensity": null, "raman_active": true, "kinetic_energy": "O 99%"}, {"frequency_cm-1": 271, "symmetry": "Ag", "relative_intensity": null, "raman_active": true, "kinetic_energy": "O 97%"}, {"frequency_cm-1": 297, "symmetry": "B2g", "relative_intensity": null, "raman_active": true, "kinetic_energy": "O 98%"}, {"frequency_cm-1": 300, "symmetry": "Au", "relative_intensity": null, "raman_active": false, "kinetic_energy": "O 97%", "motion": "stretches Lu–O and Bi–O"}, {"frequency_cm-1": 324, "symmetry": "B1u (∥ c)", "relative_intensity": 100, "raman_active": false, "kinetic_energy": "O 94%", "motion": "stretches Lu–O and Bi–O"}, {"frequency_cm-1": 350, "symmetry": "B2u (∥ b)", "relative_intensity": 87, "raman_active": false, "kinetic_energy": "O 95%", "motion": "stretches Bi–O and Lu–O"}, {"frequency_cm-1": 375, "symmetry": "B2u (∥ b)", "relative_intensity": 0, "raman_active": false, "kinetic_energy": "O 97%", "motion": "stretches Lu–O"}, {"frequency_cm-1": 381, "symmetry": "B1g", "relative_intensity": null, "raman_active": true, "kinetic_energy": "O 97%", "motion": "stretches Lu–O and Bi–O"}, {"frequency_cm-1": 383, "symmetry": "Au", "relative_intensity": null, "raman_active": false, "kinetic_energy": "O 97%", "motion": "stretches Lu–O"}, {"frequency_cm-1": 386, "symmetry": "B2g", "relative_intensity": null, "raman_active": true, "kinetic_energy": "O 98%", "motion": "stretches Bi–O"}, {"frequency_cm-1": 391, "symmetry": "B3u (∥ a)", "relative_intensity": 16, "raman_active": false, "kinetic_energy": "O 95%", "motion": "stretches Bi–O"}, {"frequency_cm-1": 394, "symmetry": "B3u (∥ a)", "relative_intensity": 17, "raman_active": false, "kinetic_energy": "O 98%", "motion": "stretches Lu–O"}, {"frequency_cm-1": 395, "symmetry": "Ag", "relative_intensity": null, "raman_active": true, "kinetic_energy": "O 100%", "motion": "stretches Lu–O and Bi–O"}, {"frequency_cm-1": 408, "symmetry": "B3g", "relative_intensity": null, "raman_active": true, "kinetic_energy": "O 99%", "motion": "stretches Bi–O"}, {"frequency_cm-1": 408, "symmetry": "B1u (∥ c)", "relative_intensity": 5, "raman_active": false, "kinetic_energy": "O 99%", "motion": "stretches Lu–O"}, {"frequency_cm-1": 420, "symmetry": "Ag", "relative_intensity": null, "raman_active": true, "kinetic_energy": "O 97%", "motion": "stretches Bi–O"}, {"frequency_cm-1": 426, "symmetry": "B2u (∥ b)", "relative_intensity": 5, "raman_active": false, "kinetic_energy": "O 99%", "motion": "stretches Lu–O"}, {"frequency_cm-1": 431, "symmetry": "Au", "relative_intensity": null, "raman_active": false, "kinetic_energy": "O 98%", "motion": "stretches Lu–O"}, {"frequency_cm-1": 449, "symmetry": "B1g", "relative_intensity": null, "raman_active": true, "kinetic_energy": "O 100%", "motion": "stretches Lu–O"}, {"frequency_cm-1": 456, "symmetry": "B3g", "relative_intensity": null, "raman_active": true, "kinetic_energy": "O 100%", "motion": "stretches Lu–O"}, {"frequency_cm-1": 474, "symmetry": "Ag", "relative_intensity": null, "raman_active": true, "kinetic_energy": "O 99%", "motion": "stretches Lu–O"}, {"frequency_cm-1": 487, "symmetry": "B3u (∥ a)", "relative_intensity": 33, "raman_active": false, "kinetic_energy": "O 95%", "motion": "stretches Bi–O"}, {"frequency_cm-1": 506, "symmetry": "B2g", "relative_intensity": null, "raman_active": true, "kinetic_energy": "O 99%", "motion": "stretches Bi–O"}, {"frequency_cm-1": 517, "symmetry": "B1u (∥ c)", "relative_intensity": 6, "raman_active": false, "kinetic_energy": "O 97%", "motion": "stretches Bi–O"}, {"frequency_cm-1": 562, "symmetry": "B2g", "relative_intensity": null, "raman_active": true, "kinetic_energy": "O 100%", "motion": "stretches Lu–O"}, {"frequency_cm-1": 565, "symmetry": "B1g", "relative_intensity": null, "raman_active": true, "kinetic_energy": "O 98%", "motion": "stretches Lu–O"}, {"frequency_cm-1": 576, "symmetry": "B3g", "relative_intensity": null, "raman_active": true, "kinetic_energy": "O 100%", "motion": "stretches Lu–O"}]}, "structure": {"cell": {"a": 6.122, "b": 8.282, "c": 5.683}, "sites": [["Lu", "4a", 0, 0, 0], ["Bi", "4c", 0.0333, 0.25, 0.4878], ["O", "4c", 0.4538, 0.25, 0.639], ["O", "8d", 0.1828, 0.5635, 0.669]], "relaxed_in": "r²SCAN", "starting_structure": "a calculated one from the Open Quantum Materials Database"}, "ground_state": {"method": "r²SCAN", "program": "dft", "energy_above_hull_meV_per_atom": 36, "magnetic_order": "none"}, "notes_on_the_results": {"notes": ["The second strongest line, at 350 cm⁻¹, is 87% as strong as the strongest, so a small error could make them change places.", "The Born charges, as means over directions and each element's atoms, are 3.99 for Lu, 4.29 for Bi and −2.76 for O. A line's dipole needn't follow from the mean Born charges, since their principal values run from −3.70 to −1.82 for O.", "The remaining notes are on the crystal's structure and ground state.", "Without spin–orbit coupling, a wide gap in r²SCAN of an oxide of Bi is typically within about 10% of the measured edge of absorption."]}, "run_times": {"this_property": ["r²SCAN DFPT Γ-point phonons, permittivity and Born charges with their ground state (20 atoms, 36 k-points, further k-points of its own for the field's response): 74 s on 16 vCPUs (AMD EPYC)."]}}